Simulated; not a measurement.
{"formula": "YPu5P6", "space_group": "C2/m", "property": "relaxed structure and formation energy", "method": {"name": "r²SCAN", "program": "dft", "known_error": "On compounds of Pa to Cm in our tests, with or without rVV10, it missed over 50 measured formation enthalpies by 0.07 to 0.08 eV per atom and 147 volumes by 2.2% on average."}, "notes": ["A learned potential took the relaxation's first steps, and DFT finished it. No distortion of lower symmetry was looked for, except any that an order of spins or orbitals brings, so the crystal may be unstable against one.", "The values with spin–orbit coupling rest on a further run, with no atom moved and the spins started along c. All the others leave it out. With Pa to Cm we haven't tested the coupling's effect on the formation energy against measurement, and it can differ much between functionals and between programs.", "The hull is built from a list of measured and predicted phases of these elements, in the same method. Most of those were relaxed by a learned potential and then loosely by DFT, which in a few left the potential's cell as it was.", "In our tests the cohesive energies of 22 transition metals missed by 0.4 eV per atom on average, and a compound carries its elements' errors in proportion.", "In our tests the cohesive energies of Th to Cm missed by up to 1 eV per atom.", "The density takes Pu's mass number as 244.", "The states at the Fermi level are averaged over about 0.1 eV.", "A label such as Pu1 counts that element's sites, in the structure's order.", "Our list of phases has no other structure of this formula, so none was compared.", "A partly filled 5f shell has several states in r²SCAN, and a calculation can end in one that is up to 0.1 eV per atom above the lowest, with another gap and another ranking of the magnetic orders. In our tests, r²SCAN's volumes for metals with moments on plutonium ran from 6% too small to 10% too large.", "The moments on plutonium are the spins alone, without the orbital moment, which opposes the spin and is usually as large or larger. The real moments on plutonium, and their order, may be quite different, and in many such metals they vanish. With five 5f electrons plutonium's real moment is about 1 μB at most, and with six it is zero, so a larger spin here doesn't mean a larger real moment.", "Plutonium has no stable isotope, so this crystal is radioactive.", "DFT can miss strong correlation in the 5f bands of plutonium, so the real states at the Fermi level may be quite different.", "r²SCAN can give a metal moments that are too large, or that the real one lacks, and can choose the wrong order."], "caution": "Some of these results are doubtful; see the notes after them.", "values": {"formation_energy_eV_per_atom": -1.578, "energy_above_hull_meV_per_atom": 0, "cohesive_energy_eV_per_atom": 4.96, "band_gap_eV": 0.0, "states_at_fermi_level_per_eV_per_atom": 0.88, "unenhanced_sommerfeld_coefficient_mJ_per_K2_per_mol_of_atoms": 2.07, "density_g_per_cm3": 8.84, "volume_Å3_per_atom": 23.41, "magnetic_order": "ferromagnetic", "kind_of_order_is_decided_in_this_method": true, "net_moment_μB_per_formula_unit": 24.8, "formation_energy_with_spin_orbit_eV_per_atom": -1.591, "band_gap_with_spin_orbit_eV": 0.0, "states_at_fermi_level_with_spin_orbit_per_eV_per_atom": 1.11, "dimensions_of_bonding": 3, "is_polar": false, "nearest_neighbours_Å": {"Pu–P": 2.85, "Y–P": 2.86}, "neighbours": {"Y": "6 P (4 at 2.86 and 2 at 2.87 Å) [YP₆ octahedron]", "Pu1": "6 P (2 at 2.85 and 4 at 2.86 Å) [PuP₆ octahedron]", "Pu2": "6 P (2 at 2.85 and 4 at 2.86 Å) [PuP₆ octahedron]", "Pu3": "6 P (4 at 2.86 and 2 at 2.87 Å) [PuP₆ octahedron]", "P1": "5 Pu (1 at 2.85 and 4 at 2.86 Å) and 1 Y at 2.87 Å", "P2": "5 Pu (1 at 2.85, 3 at 2.86 and 1 at 2.87 Å) and 1 Y at 2.86 Å"}, "lowest_mixture_of_other_formulas": [{"formula": "YPu4P5", "space_group": "I4/m", "share_of_atoms": 0.833, "formation_energy_eV_per_atom": -1.582, "structure_is_from": "Alexandria"}, {"formula": "PuP", "space_group": "Fm-3m", "share_of_atoms": 0.167, "formation_energy_eV_per_atom": -1.485, "structure_is_from": "the Materials Project"}], "energy_above_that_mixture_meV_per_atom": -12}, "structure": {"cell": {"a": 7.006, "b": 12.128, "c": 7.013, "beta": 109.47}, "sites": [["Y", "2a", 0, 0, 0], ["Pu", "2d", 0, 0.5, 0.5], ["Pu", "4g", 0, 0.3334, 0], ["Pu", "4h", 0, 0.1661, 0.5], ["P", "4i", 0.2512, 0, 0.7497], ["P", "8j", 0.2498, 0.333, 0.751]], "relaxed_in": "r²SCAN", "before_relaxation": {"source": "a calculated one from the Alexandria database", "left_out_as_compressed": true, "compared_with": "the relaxed cell, which is over 3% larger"}}, "notes_on_the_results": {"notes": ["Through its 6 P, Y shares edges with 12 Pu, and corners with 6 Pu. Through their 6 P, Pu1 and Pu3 each share edges with 2 Y and 10 Pu, and corners with 2 Y and 4 Pu (Pu–P–Pu 180°). Through its 6 P, Pu2 shares edges with 3 Y and 9 Pu, and corners with 6 Pu (Pu–P–Pu 180°).", "The formation energy is relative to hcp Y (ferromagnetic in r²SCAN, unlike the real metal; the moments lower that metal by about 40 meV per Y atom), distorted δ-Pu (not its usual form, antiferromagnetic in r²SCAN, unlike the real metal) and black P (measured enthalpies usually start from red P or else from white P, which lies higher).", "The relaxed crystal is itself among the listed phases, one from Alexandria.", "Spin–orbit coupling's change in the states at the Fermi level is so large that it may come from a sharp peak in the density of states, and is then unreliable."]}, "run_times": {"relaxation_and_ground_state": ["The learned potential PET-OMat, first guess at the structure, which DFT may not use (12 atoms): 10 s on 4 vCPUs (AMD EPYC).", "r²SCAN single point (12 atoms, 32 k-points, spin-polarised): 2.2 min on 4 vCPUs (AMD EPYC).", "r²SCAN single point, 33 runs (spin-polarised): from 35 s (12 atoms, 5×5×5 k-mesh, light settings) to 22 min (24 atoms, 90 k-points, light settings) on 16 vCPUs (AMD EPYC), summing to 3.0 h.", "r²SCAN single point (24 atoms, 144 k-points, spin-polarised): 23 min on 32 vCPUs (AMD EPYC).", "r²SCAN relaxation, with its SCF unconverged, 3 runs (spin-polarised): from 63 s (12 atoms, 160 k-points) to 3.1 min (24 atoms, 144 k-points) on 16 vCPUs (AMD EPYC), summing to 6.1 min.", "r²SCAN relaxation (12 atoms, 160 k-points, spin-polarised, 6 steps): 11 min on 16 vCPUs (AMD EPYC).", "r²SCAN relaxation, 2 runs (24 atoms, spin-polarised): 20 min (75 k-points, 5 steps) and 21 min (144 k-points, 2 steps) on 32 vCPUs (AMD EPYC).", "r²SCAN single point, with its SCF unconverged, 2 runs (spin-polarised): 81 s (12 atoms, 5×5×5 k-mesh, light settings) and 3.1 min (24 atoms, 144 k-points) on 16 vCPUs (AMD EPYC).", "r²SCAN single point, stopped by an error (24 atoms, 90 k-points, spin-polarised, light settings): 9.4 min on 16 vCPUs (AMD EPYC).", "r²SCAN single point with band energies (12 atoms, 288 k-points, bands at 230 k-points, spin-polarised): 6.6 min on 16 vCPUs (AMD EPYC).", "r²SCAN single point with density of states (12 atoms, 4×4×4 k-mesh, 8×8×8 k-mesh for the density of states, spin-polarised): 2.5 min on 16 vCPUs (AMD EPYC).", "r²SCAN+SOC single point with density of states (12 atoms, 4×4×4 k-mesh, 8×8×8 k-mesh for the density of states): 10 min on 16 vCPUs (AMD EPYC).", "Together these used 96 vCPU-hours."]}}